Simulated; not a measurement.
{"material": "amorphous SiO₂/largely crystalline HfO₂ with an oxide layer of Sc", "family": "dipole layers between amorphous silica and largely crystalline hafnia", "design": {"dopant": "Sc", "codopant": null, "share": 50}, "added_cations_1e14_per_cm2": {"Sc": 7.26}, "method": "Learned potentials made this structure. NEP89 quenched the two films, and PET-MAD relaxed them, and then, with every mass set to 25 u, melted the middle of the stack at 5000 K, held it at 3200 K for 4.5 ps, cooled it to 1400 K in 9 ps and then to 100 K, and relaxed it. r²SCAN at 500 eV (PAW, Γ point, dipole correction) then relaxed it for up to 12 steps, towards 0.12 eV/Å. Atoms tagged 0 stayed where the potentials put them, and those tagged 2 moved as one body. The undoped stacks' and crystalline oxides' values were calculated beforehand in the DFT code, with the same PAW files. A threshold shift is the vacuum step of a blank, which is the same stack with a layer of HfO₂, less this stack's.", "check_against_measurements": "This method missed its check: for six elements, differences between mean shifts were 0.32 V off, where 0.25 was allowed and predicting no change gives 0.44. That supports a large change's direction, and not its size. The other quantities are unchecked. Measured with Sc alone, in other stacks: −0.05 V for a whole film of its oxide, with fixed charge taken out (Adachi et al., ECS Transactions 11(4), 157, 2007).", "limits": "There is no silicon channel, gate metal or fixed charge, and the layer was put at the interface by hand. The potentials have no explicit long-range electrostatics. PET-MAD's energies favour large dipoles more than r²SCAN's do, so it probably exaggerates differences between layers. The slab's free faces can set its gap. The melt's height is fixed by an assumed volume for each oxide, which the added thickness mostly repeats.", "note": "This is one small glass. Its step scatters from glass to glass by 0.6 to 1.2 V, depending on the layer, so only the mean of many is a prediction. A state's shares are as the DFT code divides it among the atoms, and another division would give other shares.", "zero_of_the_shifts": "The blank only adds HfO₂ to HfO₂, which should shift nothing, yet its vacuum step lies 0.26 ± 0.05 V from that of the stack with no layer, for an unknown cause. So the zero of these shifts is unsure by about that much, and those from the blank were mostly more negative than the measured ones. This layer's mean shift is negative from the blank and positive from the stack with no layer, so the calculation doesn't show which way it moves a threshold.", "threshold_shift_of_all_cells_V": {"mean": -0.062, "standard_error": 0.065, "cells": 127, "mean_from_the_stack_with_no_layer": 0.209}, "r2SCAN": {"vacuum_step_hafnia_less_silica_eV": -1.872, "slab_gap_eV": 3.291, "highest_filled_state_shares": {"O": 0.94, "Si": 0.0, "Hf": 0.03, "Sc": 0.03}, "lowest_empty_state_shares": {"O": 0.41, "Si": 0.0, "Hf": 0.58, "Sc": 0.01}, "threshold_shift_V": 0.449, "largest_force_left_eV_per_angstrom": 0.394, "dopants": {"Sc": {"effective_coordination_number": 5.05, "oxygen_bond_angstrom": 2.082, "share_of_its_oxygens_on_Si": 0.28, "share_of_its_oxygens_on_Hf": 0.72}}, "Si_O_Si_bridges": 44, "oxygens_on_one_Si": 8, "O_O_bonds": 0}, "structure_from_the_learned_potentials": {"cell_angstrom": [10.5, 10.5, 29.0], "elements": "O O Si O O O O O O Si Si O Si Si Si O O O Si O O O Si O O O Si Si O O Si O O O Si O Si O O Si O O O O O Si O Si O Si Si O O Si Si Si O O O O O Si O O O O Si Si O O O O Hf Hf O Hf O O Hf O Hf O O Hf Hf O Hf O Hf O O O O O O Hf O O O O O Hf O Hf O O Hf Hf O O Hf O O O O O O O O O Hf O O O O Hf O O Hf Hf Hf O O Hf O Hf Hf O O O O O Hf O Sc O O Sc O O O Sc O Sc Sc O Sc Sc Sc O O O O O", "tags": "10000100011111010100010000011110100100011101110110011100100100010010101011121212111122212122221111112211112121212221212212112212111122222222112211111111111111111111", "positions_angstrom": [[5.31, 4.484, 10.344], [2.27, 1.735, 8.567], [4.449, 5.534, 6.369], [8.019, 7.15, 5.377], [8.524, 3.012, 6.601], [10.276, 5.424, 10.584], [5.318, 6.712, 5.629], [0.569, 9.319, 8.817], [6.514, 10.289, 7.867], [2.801, 0.743, 9.718], [2.362, 7.873, 12.225], [5.756, 8.609, 9.874], [0.199, 1.267, 11.418], [2.064, 0.192, 13.263], [6.81, 8.898, 8.685], [8.684, 4.969, 13.743], [5.598, 1.404, 6.004], [8.33, 9.031, 9.301], [6.651, 0.181, 6.269], [6.735, 7.722, 7.575], [9.37, 0.597, 8.02], [3.654, 2.955, 12.144], [8.494, 4.187, 7.714], [1.124, 5.967, 8.492], [9.398, 8.479, 7.068], [2.342, 7.92, 7.346], [1.857, 1.486, 6.979], [9.69, 3.919, 10.35], [4.162, 1.135, 10.442], [1.691, 7.032, 13.498], [7.935, 3.864, 12.782], [7.057, 4.287, 8.414], [4.035, 5.428, 12.499], [2.818, 5.676, 6.275], [5.484, 4.293, 8.759], [1.87, 4.324, 13.528], [4.62, 2.615, 6.502], [8.17, 0.663, 5.832], [8.886, 5.684, 7.298], [5.566, 8.237, 11.473], [1.668, 9.309, 12.546], [6.126, 6.695, 11.616], [1.88, 10.378, 6.747], [3.958, 8.155, 11.944], [0.17, 2.824, 10.994], [1.278, 5.878, 10.131], [4.791, 5.529, 7.965], [2.841, 4.324, 12.248], [6.487, 9.234, 12.306], [1.972, 9.331, 7.981], [1.638, 6.504, 7.026], [8.307, 3.922, 11.19], [0.784, 1.254, 13.011], [5.488, 5.23, 11.789], [9.27, 1.555, 6.697], [6.573, 7.714, 5.955], [1.704, 7.276, 10.836], [0.367, 1.914, 6.42], [4.869, 4.063, 5.77], [6.001, 1.527, 12.303], [4.868, 2.918, 8.103], [9.285, 6.987, 6.415], [3.149, 9.836, 8.973], [6.363, 4.308, 12.808], [9.59, 3.572, 8.742], [6.321, 9.27, 5.482], [4.457, 1.566, 11.985], [9.541, 9.507, 8.324], [1.534, 0.649, 10.727], [3.066, 2.214, 6.182], [2.243, 4.729, 10.763], [0.346, 6.641, 6.024], [4.806, 4.104, 19.576], [6.792, 6.632, 17.755], [10.477, 0.547, 19.822], [3.256, 0.727, 22.086], [6.617, 3.372, 19.617], [8.505, 9.819, 21.607], [4.796, 9.46, 19.366], [6.754, 7.414, 23.62], [6.624, 1.708, 17.615], [1.939, 0.089, 14.857], [3.144, 3.019, 19.914], [8.635, 9.411, 16.016], [10.255, 5.975, 22.097], [3.251, 4.601, 23.571], [8.508, 3.31, 23.194], [10.26, 5.661, 19.958], [5.006, 8.562, 23.191], [2.938, 8.334, 19.21], [1.506, 7.091, 21.805], [5.004, 1.846, 21.8], [5.006, 7.093, 21.802], [3.253, 9.851, 23.554], [10.214, 8.281, 19.499], [8.193, 8.423, 19.899], [9.786, 2.888, 16.176], [5.205, 7.945, 18.043], [7.198, 0.091, 16.711], [8.134, 8.135, 17.869], [10.254, 7.413, 23.62], [3.255, 5.974, 22.097], [3.197, 0.323, 20.025], [10.327, 1.76, 17.987], [1.497, 5.822, 17.994], [8.553, 5.299, 17.832], [6.754, 5.977, 22.094], [1.486, 9.424, 16.327], [10.259, 2.16, 23.614], [10.395, 5.779, 15.626], [8.505, 8.565, 23.192], [3.291, 5.642, 19.897], [8.51, 4.569, 21.614], [1.509, 1.845, 21.795], [1.501, 9.817, 21.607], [3.498, 5.371, 16.128], [6.758, 9.857, 23.563], [6.694, 5.715, 15.997], [5.011, 9.818, 21.608], [10.26, 4.603, 23.571], [1.293, 9.515, 19.635], [3.255, 2.157, 23.62], [10.415, 8.309, 16.658], [1.616, 2.826, 17.854], [5.001, 4.567, 21.615], [5.005, 3.31, 23.195], [7.068, 6.67, 19.885], [6.756, 4.604, 23.565], [3.174, 1.663, 18.432], [3.399, 6.722, 17.898], [1.42, 4.395, 19.472], [5.143, 5.411, 18.088], [8.504, 7.094, 21.803], [10.257, 0.726, 22.087], [6.755, 2.163, 23.616], [1.506, 8.561, 23.192], [6.755, 0.728, 22.088], [3.258, 7.411, 23.623], [10.255, 9.855, 23.562], [8.507, 1.845, 21.8], [6.765, 9.814, 19.792], [1.786, 0.115, 17.902], [1.508, 3.31, 23.193], [1.506, 4.566, 21.612], [5.232, 4.392, 16.242], [8.477, 7.831, 14.806], [8.673, 10.487, 14.285], [8.574, 4.03, 19.538], [4.654, 2.915, 17.73], [4.859, 0.45, 18.084], [10.134, 0.324, 16.427], [7.606, 0.364, 12.549], [9.29, 0.548, 11.376], [9.708, 6.682, 13.999], [9.813, 1.565, 14.642], [10.341, 3.162, 19.565], [8.521, 4.42, 15.878], [1.892, 5.655, 14.995], [10.179, 6.665, 17.907], [2.685, 7.896, 16.425], [8.4, 2.098, 18.409], [8.392, 2.456, 13.436], [6.836, 3.076, 16.184], [3.574, 0.584, 12.949]]}, "structure_after_r2SCAN": {"cell_angstrom": [10.5, 10.5, 29.0], "elements": "O O Si O O O O O O Si Si O Si Si Si O O O Si O O O Si O O O Si Si O O Si O O O Si O Si O O Si O O O O O Si O Si O Si Si O O Si Si Si O O O O O Si O O O O Si Si O O O O Hf Hf O Hf O O Hf O Hf O O Hf Hf O Hf O Hf O O O O O O Hf O O O O O Hf O Hf O O Hf Hf O O Hf O O O O O O O O O Hf O O O O Hf O O Hf Hf Hf O O Hf O Hf Hf O O O O O Hf O Sc O O Sc O O O Sc O Sc Sc O Sc Sc Sc O O O O O", "tags": "10000100011111010100010000011110100100011101110110011100100100010010101011121212111122212122221111112211112121212221212212112212111122222222112211111111111111111111", "positions_angstrom": [[5.345, 4.42, 10.351], [2.27, 1.735, 8.567], [4.449, 5.534, 6.369], [8.019, 7.15, 5.377], [8.524, 3.012, 6.601], [10.366, 5.283, 10.676], [5.318, 6.712, 5.629], [0.569, 9.319, 8.817], [6.514, 10.289, 7.867], [2.917, 0.769, 9.66], [2.467, 7.844, 12.297], [5.743, 8.568, 9.836], [0.452, 1.202, 11.442], [2.447, 0.182, 13.275], [6.81, 8.898, 8.685], [8.99, 4.527, 13.424], [5.598, 1.404, 6.004], [8.324, 9.052, 9.312], [6.651, 0.181, 6.269], [6.735, 7.722, 7.575], [9.37, 0.597, 8.02], [3.652, 2.902, 12.161], [8.494, 4.187, 7.714], [1.124, 5.967, 8.492], [9.398, 8.479, 7.068], [2.342, 7.92, 7.346], [1.857, 1.486, 6.979], [9.768, 3.783, 10.337], [4.301, 1.296, 10.228], [2.013, 7.149, 13.746], [7.973, 3.558, 12.612], [7.057, 4.287, 8.414], [4.126, 5.36, 12.469], [2.818, 5.676, 6.275], [5.484, 4.293, 8.759], [1.737, 4.569, 13.17], [4.62, 2.615, 6.502], [8.17, 0.663, 5.832], [8.886, 5.684, 7.298], [5.602, 8.165, 11.422], [1.832, 9.3, 12.666], [6.206, 6.641, 11.565], [1.88, 10.378, 6.747], [4.009, 8.06, 11.863], [0.323, 2.744, 10.965], [1.319, 5.822, 10.121], [4.791, 5.529, 7.965], [2.908, 4.33, 12.084], [6.451, 9.205, 12.251], [1.972, 9.331, 7.981], [1.638, 6.504, 7.026], [8.324, 3.635, 11.03], [1.117, 1.205, 13.03], [5.587, 5.177, 11.777], [9.27, 1.555, 6.697], [6.573, 7.714, 5.955], [1.634, 7.143, 11.053], [0.367, 1.914, 6.42], [4.869, 4.063, 5.77], [6.171, 1.62, 12.047], [4.868, 2.918, 8.103], [9.285, 6.987, 6.415], [3.149, 9.836, 8.973], [6.476, 4.224, 12.768], [9.59, 3.572, 8.742], [6.321, 9.27, 5.482], [4.618, 1.627, 11.782], [9.541, 9.507, 8.324], [1.751, 0.582, 10.743], [3.066, 2.214, 6.182], [2.42, 4.705, 10.547], [0.346, 6.641, 6.024], [5.242, 3.226, 18.975], [7.256, 5.902, 17.258], [10.954, -0.278, 19.226], [3.745, -0.064, 21.465], [7.025, 2.409, 19.041], [8.995, 9.028, 20.986], [5.277, 8.756, 18.793], [7.244, 6.622, 22.999], [7.072, 0.959, 17.181], [2.703, -0.023, 14.835], [3.566, 2.189, 19.267], [9.118, 8.736, 15.495], [10.745, 5.183, 21.476], [3.741, 3.809, 22.95], [8.998, 2.519, 22.572], [10.816, 4.878, 19.342], [5.496, 7.77, 22.57], [3.482, 7.54, 18.81], [1.996, 6.3, 21.184], [5.494, 1.054, 21.179], [5.495, 6.302, 21.181], [3.743, 9.06, 22.933], [10.642, 7.48, 19.048], [8.645, 7.761, 19.3], [10.169, 2.252, 15.822], [5.678, 7.225, 17.494], [7.706, -0.651, 16.332], [8.6, 7.408, 17.273], [10.743, 6.622, 22.999], [3.745, 5.183, 21.476], [3.666, -0.432, 19.386], [10.814, 0.956, 17.419], [1.997, 5.08, 17.333], [8.921, 4.554, 17.441], [7.244, 5.186, 21.473], [1.945, 8.655, 15.496], [10.749, 1.369, 22.992], [10.686, 5.225, 15.375], [8.995, 7.773, 22.571], [3.75, 4.815, 19.299], [9.0, 3.778, 20.993], [1.999, 1.053, 21.174], [1.99, 9.025, 20.986], [4.03, 4.723, 15.67], [7.247, 9.065, 22.942], [7.17, 5.051, 15.485], [5.5, 9.026, 20.987], [10.75, 3.812, 22.95], [1.758, 8.692, 18.969], [3.745, 1.366, 22.999], [10.958, 7.74, 16.403], [2.051, 2.064, 17.234], [5.49, 3.776, 20.993], [5.494, 2.519, 22.574], [7.492, 6.062, 19.354], [7.245, 3.812, 22.944], [3.586, 0.84, 17.726], [3.964, 5.987, 17.51], [1.895, 3.59, 18.831], [5.678, 4.633, 17.613], [8.994, 6.302, 21.182], [10.747, -0.066, 21.466], [7.245, 1.372, 22.995], [1.995, 7.769, 22.57], [7.245, -0.064, 21.467], [3.747, 6.62, 23.002], [10.744, 9.063, 22.941], [8.996, 1.053, 21.179], [7.242, 9.239, 19.222], [2.216, -0.751, 17.264], [1.998, 2.518, 22.572], [1.995, 3.774, 20.991], [5.726, 3.67, 15.682], [9.345, 7.391, 14.062], [8.686, 10.05, 13.932], [9.02, 3.094, 18.963], [5.054, 2.165, 17.11], [5.302, -0.311, 17.458], [10.618, -0.362, 15.684], [7.689, 0.232, 12.35], [9.567, 0.456, 11.441], [10.38, 5.931, 13.464], [9.887, 1.049, 14.283], [10.842, 2.348, 19.005], [8.975, 3.835, 15.463], [2.294, 5.393, 15.074], [10.604, 5.93, 17.439], [3.121, 7.178, 16.068], [8.906, 1.246, 17.945], [8.398, 2.156, 13.301], [7.335, 2.41, 15.846], [3.872, 0.474, 12.642]]}, "run_times": ["melt and quench of 2 cells with the learned potential PET-MAD, 64 runs (164 atoms): 3,988 to 5,623 s each on 4 vCPUs (AMD EPYC).", "r²SCAN relaxation, 127 runs (164 atoms): 100 to 1,087 s each on 16 vCPUs (AMD EPYC, Intel Xeon).", "HSE06 single point, 4 runs (164 atoms): 388 to 533 s each on 16 vCPUs (AMD EPYC)."]}